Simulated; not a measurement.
{"formula": "Sc3Zr2TiN6", "space_group": "C2/m", "property": "relaxed structure and formation energy", "method": {"name": "r²SCAN", "program": "dft", "known_error": "On compounds other than oxides and halides in our tests, it missed measured formation enthalpies by 0.06 eV per atom and volumes by 1.6% on average. Its competing phases and elements may have used any of our builds. Put on one zero, their energies agreed within 0.13 meV per atom in nine of ten, but about one magnetic run in fifty ended in another state."}, "notes": ["A learned potential took the relaxation's first steps, and DFT finished it. No distortion of lower symmetry was looked for, except any that an order of spins or orbitals brings, so the crystal may be unstable against one.", "The hull is built from a list of measured and predicted phases of these elements, in the same method. Most of those were relaxed by a learned potential and then loosely by DFT, which in a few left the potential's cell as it was.", "In our tests the cohesive energies of 22 transition metals missed by 0.4 eV per atom on average, and a compound carries its elements' errors in proportion.", "The states at the Fermi level are averaged over about 0.1 eV.", "A label such as Sc1 counts that element's sites, in the structure's order.", "Our list of phases has no other structure of this formula, so none was compared."], "structure": {"cell": {"a": 13.845, "b": 3.169, "c": 6.349, "beta": 103.55}, "sites": [["Sc", "2a", 0, 0, 0], ["Sc", "4i", 0.3359, 0, 0.6653], ["Zr", "4i", 0.3362, 0, 0.1725], ["Ti", "2c", 0, 0, 0.5], ["N", "4i", 0.1632, 0, 0.5801], ["N", "4i", 0.1661, 0, 0.0825], ["N", "4i", 0.4995, 0, 0.7417]], "relaxed_in": "r²SCAN", "before_relaxation": {"source": "a calculated one from the Alexandria database", "space_group": "C2/m", "cell": {"a": 13.923, "b": 3.186, "c": 6.381, "beta": 103.6}, "sites": [["Sc", "2a", 0, 0, 0], ["Sc", "4i", 0.3359, 0, 0.6654], ["Zr", "4i", 0.3362, 0, 0.1721], ["Ti", "2c", 0, 0, 0.5], ["N", "4i", 0.1628, 0, 0.5789], ["N", "4i", 0.1658, 0, 0.0837], ["N", "4i", 0.4992, 0, 0.7412]]}}, "values": {"formation_energy_eV_per_atom": -2.07, "energy_above_hull_meV_per_atom": 28, "cohesive_energy_eV_per_atom": 6.81, "band_gap_eV": 0.0, "states_at_fermi_level_per_eV_per_atom": 0.28, "unenhanced_sommerfeld_coefficient_mJ_per_K2_per_mol_of_atoms": 0.66, "density_g_per_cm3": 5.51, "volume_Å3_per_atom": 11.28, "magnetic_order": "none", "dimensions_of_bonding": 3, "is_polar": false, "nearest_neighbours_Å": {"Sc–N": 2.2, "Ti–N": 2.2, "Zr–N": 2.21}, "neighbours": {"Sc1 and Sc2": "6 N at 2.20 to 2.32 Å, 6 Sc at 3.15 to 3.20 Å, 4 Zr at 3.13 to 3.22 Å and 2 Ti at 3.15 to 3.17 Å [ScN₆ octahedron]", "Zr": "6 N at 2.21 to 2.29 Å, 2 Ti at 3.13 Å, 6 Sc (1 at 3.13, 2 at 3.16 and 3 at 3.22 Å) and 4 Zr (2 at 3.17 and 2 at 3.25 Å) [ZrN₆ octahedron]", "Ti": "6 N (2 at 2.20 and 4 at 2.21 Å), 4 Zr at 3.13 Å, 6 Sc (4 at 3.15 and 2 at 3.17 Å) and 2 Ti at 3.17 Å [TiN₆ octahedron]", "N1": "1 Ti at 2.20 Å, 3 Sc (2 at 2.22 and 1 at 2.32 Å) and 2 Zr at 2.23 Å", "N2": "3 Sc (1 at 2.24 and 2 at 2.26 Å) and 3 Zr (2 at 2.26 and 1 at 2.29 Å)", "N3": "3 Sc (1 at 2.20 and 2 at 2.28 Å), 2 Ti at 2.21 Å and 1 Zr at 2.21 Å"}, "lowest_mixture_of_other_formulas": [{"formula": "Sc2ZrN3", "space_group": "Immm", "share_of_atoms": 0.5, "formation_energy_eV_per_atom": -2.145, "structure_is_from": "Alexandria"}, {"formula": "ScZrN2", "space_group": "P4/mmm", "share_of_atoms": 0.333, "formation_energy_eV_per_atom": -2.106, "structure_is_from": "OQMD"}, {"formula": "TiN", "space_group": "Fm-3m", "share_of_atoms": 0.167, "formation_energy_eV_per_atom": -1.943, "structure_is_from": "the Materials Project"}], "energy_above_that_mixture_meV_per_atom": 28}, "notes_on_the_results": {"notes": ["Through its 6 N, Sc1 shares edges with 6 Sc, 4 Zr and 2 Ti, and corners with 2 Zr and 4 Ti. Through its 6 N, Sc2 shares edges with 6 Sc, 4 Zr and 2 Ti, and corners with 5 Zr and 1 Ti. Through its 6 N, Zr shares edges with 6 Sc, 4 Zr and 2 Ti, and corners with 6 Sc. Through its 6 N, Ti shares edges with 6 Sc, 4 Zr and 2 Ti, and corners with 6 Sc.", "The formation energy is relative to hcp Sc (ferromagnetic in r²SCAN, unlike the real metal; the moments lower that metal by about 40 meV per Sc atom), ω-Zr (lower in r²SCAN than its usual form), ω-Ti (lower in r²SCAN than its usual form) and N₂ molecules.", "No lower state came from starting with parallel or opposed spins."]}, "run_times": {"relaxation_and_ground_state": ["The learned potential PET-MAD, first guess at the structure, which DFT may not use (12 atoms): 15 s on 4 vCPUs (AMD EPYC).", "r²SCAN single point, 5 runs (12 atoms): from 13 s (270 k-points, light settings) to 16 s (80 k-points, spin-polarised) on 4 vCPUs (AMD EPYC), summing to 69 s.", "r²SCAN single point, 8 runs: from 10 s (12 atoms, 270 k-points, spin-polarised, light settings) to 26 s (24 atoms, 144 k-points, spin-polarised, light settings) on 16 vCPUs (AMD EPYC), summing to 2.2 min.", "r²SCAN relaxation (12 atoms, 288 k-points, 5 steps): 13 s on 16 vCPUs (AMD EPYC).", "r²SCAN single point with band energies (12 atoms, 405 k-points, bands at 463 k-points): 15 s on 16 vCPUs (AMD EPYC).", "Together these used 48 vCPU-minutes."]}}